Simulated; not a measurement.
{"formula": "Be4Si2O7(OH)2", "space_group": "Cmc2_1", "property": "the elastic constants, and the bulk, shear and Young's moduli", "method": {"name": "small strains, starting from the crystal as relaxed in r²SCAN", "program": "our DFT code", "run_in": "r²SCAN", "as_run": ["Our DFT code strained the relaxed crystal, in r²SCAN."], "by_quantity": ["bulk modulus: r²SCAN, Hill's mean"], "in_general": "The cell is strained slightly along each independent direction, its atoms are relaxed, and the elastic constants are read from the stresses, in the ground state's own method and magnetic order. The moduli are Hill's means for a dense polycrystal at 0 K. They say how a perfect crystal gives at first, and nothing of when it yields or breaks. Our DFT code, VASP or ABINIT gives the forces and stresses, and our own scripts fit the constants to them. Outside our DFT code they also relax the atoms, and they correct VASP's stress for its cutoff."}, "notes": ["Our DFT code strained the relaxed crystal, in r²SCAN."], "values": {"bulk_modulus_in_GPa": 75, "shear_modulus_in_GPa": 79, "Young's_modulus_in_GPa": 176}, "structure": {"cell": {"a": 8.703, "b": 15.224, "c": 4.564}, "sites": [["Be", "8b", 0.1723, 0.0528, 0], ["Be", "8b", 0.1737, 0.2797, 0.4949], ["H", "4a", 0, 0.1336, 0.7932], ["H", "4a", 0, 0.1997, 0.2804], ["Si", "8b", 0.1749, 0.3859, 0.9966], ["O", "4a", 0, 0.089, 0.9438], ["O", "4a", 0, 0.2439, 0.433], ["O", "4a", 0, 0.4159, 0.9345], ["O", "8b", 0.2065, 0.2905, 0.8448], ["O", "8b", 0.2085, 0.0429, 0.3499], ["O", "8b", 0.2098, 0.3757, 0.345]], "relaxed_in": "r²SCAN", "starting_structure": "a measured one from the Crystallography Open Database"}, "notes_on_the_results": {"notes": ["Elastic constants in GPa (atoms relaxed under strains of about 1%, x along a and y in the plane of a and b): C₁₁ = 227, C₁₂ = 7.3, C₁₃ = 25.0, C₂₂ = 143, C₂₃ = 13.4, C₃₃ = 240, C₄₄ = 95.8, C₅₅ = 59.3, C₆₆ = 64.8.", "A polycrystal, by Hill's mean: bulk modulus 75.4 GPa, shear modulus 79.2 GPa, Young's modulus 176 GPa, Poisson's ratio 0.11."]}, "run_times": {"this_calculation": ["Our DFT code, r²SCAN relaxation in a fixed cell for the elastic constants, 7 runs (34 atoms, 64 k-points): from 11 s (3 steps) to 27 s (6 steps) on 16 vCPUs, summing to 2.1 min."]}}